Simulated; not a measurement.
{"material": "amorphous SiO₂/largely crystalline HfO₂ with an oxide layer of 75% Dy and 25% Lu", "family": "dipole layers between amorphous silica and largely crystalline hafnia", "design": {"dopant": "Dy", "codopant": "Lu", "share": 25}, "added_cations_1e14_per_cm2": {"Dy": 5.44, "Lu": 1.81}, "method": "Learned potentials made this structure. NEP89 quenched the two films, and PET-MAD relaxed them, and then, with every mass set to 25 u, melted the middle of the stack at 5000 K, held it at 3200 K for 4.5 ps, cooled it to 1400 K in 9 ps and then to 100 K, and relaxed it. r²SCAN in our DFT code at 500 eV (PAW, Γ point, dipole correction) then relaxed it for up to 12 steps, towards 0.12 eV/Å. Atoms tagged 0 stayed where the potentials put them, and those tagged 2 moved as one body. The undoped stacks' and crystalline oxides' values were calculated beforehand in our DFT code, with the same PAW files. A threshold shift is the vacuum step of a blank, which is the same stack with a layer of HfO₂, less this stack's. The learned potential is poor for open 4f shells, so it melted Y in place of Dy, and only the DFT relaxation tells the two apart. There Dy is trivalent, with its 4f electrons held in the core, so their levels are left out of the gap.", "check_against_measurements": "This method missed its check: for six elements, differences between mean shifts were 0.32 V off, where 0.25 was allowed and predicting no change gives 0.44. That supports a large change's direction, and not its size. The other quantities are unchecked. Measured with Dy alone, in other stacks: about −0.25 V from a 1 nm cap, of which an unknown share reached the interface (Van Elshocht et al., Journal of Vacuum Science and Technology B 27, 209, 2009). No measured shift was compared for Lu.", "limits": "There is no silicon channel, gate metal or fixed charge, and the layer was put at the interface by hand. The potentials have no explicit long-range electrostatics. PET-MAD's energies favour large dipoles more than r²SCAN's do, so it probably exaggerates differences between layers. The slab's free faces can set its gap. The melt's height is fixed by an assumed volume for each oxide, which the added thickness mostly repeats.", "note": "This is one small glass. Its step scatters from glass to glass by 0.6 to 1.2 V, depending on the layer, so only the mean of many is a prediction. A state's shares are as our DFT code divides it among the atoms, and another division would give other shares.", "caution": "Some of these results are doubtful; see the notes after them.", "zero_of_the_shifts": "The blank only adds HfO₂ to HfO₂, which should shift nothing, yet its vacuum step lies 0.26 ± 0.05 V from that of the stack with no layer, for an unknown cause. So the zero of these shifts is unsure by about that much, and those from the blank were mostly more negative than the measured ones.", "threshold_shift_of_all_cells_V": {"mean": -0.38, "standard_error": 0.07, "cells": 128, "mean_from_the_stack_with_no_layer": -0.116}, "r2SCAN": {"vacuum_step_hafnia_less_silica_eV": -0.947, "slab_gap_eV": 4.13, "highest_filled_state_shares": {"O": 0.94, "Si": 0.01, "Hf": 0.01, "Dy": 0.01, "Lu": 0.02}, "lowest_empty_state_shares": {"O": 0.39, "Si": 0.0, "Hf": 0.61, "Dy": 0.0, "Lu": 0.0}, "threshold_shift_V": -0.882, "largest_force_left_eV_per_angstrom": 0.091, "dopants": {"Dy": {"effective_coordination_number": 5.44, "oxygen_bond_angstrom": 2.246, "share_of_its_oxygens_on_Si": 0.43, "share_of_its_oxygens_on_Hf": 0.63}, "Lu": {"effective_coordination_number": 5.42, "oxygen_bond_angstrom": 2.233, "share_of_its_oxygens_on_Si": 0.45, "share_of_its_oxygens_on_Hf": 0.55}}, "Si_O_Si_bridges": 41, "oxygens_on_one_Si": 14, "O_O_bonds": 0}, "structure_from_the_learned_potentials": {"cell_angstrom": [10.5, 10.5, 29.0], "elements": "O O Si O O Si O O O O Si Si O Si O O Si Si Si O Si O O O Si Si O O O O Si Si O O O O Si O O O O O Si O Si Si O Si O O O O Si O O O O O O O O Si O Si Si Si O O Si O O O O O Hf O O O O O O Hf Hf Hf Hf O Hf Hf O O O O O O O Hf O Hf O O O O O O Hf O Hf Hf O O Hf O Hf O O O O O Hf Hf Hf O O Hf O O O Hf O O O Hf Hf O O Hf O O O O Hf Hf O O Dy O O Dy Dy O O Dy O Dy O O O O Lu Dy O Lu O O", "tags": "10011100110111100111001010010100011010000001010000110001011001111111010121122121211112211111222221211221122211222122111111112222111221221211222211111111111111111111", "positions_angstrom": [[8.428, 2.882, 12.172], [4.109, 6.675, 7.327], [1.584, 4.051, 7.85], [7.792, 5.249, 13.896], [6.644, 4.555, 11.041], [2.415, 5.6, 10.581], [2.352, 7.379, 5.574], [8.678, 5.124, 7.467], [4.002, 0.911, 10.412], [8.724, 3.548, 9.576], [1.629, 8.667, 6.294], [8.198, 4.022, 11.045], [3.545, 9.095, 13.142], [2.261, 8.554, 9.382], [6.162, 9.44, 11.709], [1.655, 8.47, 7.92], [7.398, 9.168, 8.383], [3.25, 9.916, 14.478], [9.072, 5.859, 13.039], [5.06, 2.319, 12.304], [3.836, 0.393, 6.152], [2.869, 3.189, 7.382], [1.703, 9.452, 14.986], [0.127, 3.354, 7.686], [1.395, 5.26, 13.678], [7.943, 5.652, 6.103], [7.91, 9.407, 5.283], [8.447, 0.266, 12.05], [6.96, 10.434, 7.463], [9.318, 7.393, 13.334], [5.672, 6.67, 7.746], [6.789, 10.482, 5.842], [5.194, 10.15, 5.602], [1.913, 10.166, 9.628], [6.872, 0.492, 17.601], [5.534, 3.272, 6.508], [6.199, 5.622, 14.408], [0.074, 8.82, 5.806], [6.182, 8.06, 8.442], [6.534, 6.389, 6.415], [7.602, 4.289, 5.231], [2.514, 9.981, 5.9], [3.943, 3.288, 6.152], [3.887, 8.91, 9.432], [9.007, 8.393, 6.009], [7.246, 10.385, 11.049], [3.984, 0.674, 7.757], [2.973, 6.073, 6.321], [8.116, 2.613, 7.134], [3.692, 1.853, 5.398], [1.586, 4.044, 17.634], [1.864, 4.563, 9.449], [9.042, 3.619, 7.981], [3.614, 4.779, 5.498], [7.008, 1.477, 5.198], [4.11, 5.634, 10.65], [8.846, 6.849, 5.456], [2.06, 7.201, 10.257], [5.644, 6.817, 13.52], [8.65, 8.45, 7.607], [5.913, 5.393, 8.715], [3.492, 0.048, 9.214], [7.617, 1.408, 14.312], [8.716, 1.506, 13.043], [5.172, 1.945, 10.792], [5.367, 4.688, 10.06], [8.992, 5.377, 11.49], [4.866, 3.2, 9.771], [7.038, 2.917, 5.968], [7.934, 9.606, 9.801], [1.665, 5.462, 7.072], [6.602, 1.259, 10.422], [0.478, 6.081, 23.796], [7.262, 2.877, 16.576], [2.784, 4.322, 19.64], [8.119, 7.822, 21.787], [5.398, 0.827, 21.982], [9.964, 2.469, 16.248], [8.163, 2.57, 23.742], [3.985, 9.486, 20.129], [0.473, 2.581, 23.801], [8.291, 1.162, 16.308], [2.757, 7.773, 19.69], [10.341, 6.308, 18.197], [5.392, 6.084, 17.635], [0.471, 9.584, 23.802], [6.871, 4.322, 23.369], [7.922, 8.035, 19.714], [9.332, 9.635, 20.101], [2.06, 4.024, 14.479], [9.3, 0.928, 18.231], [1.53, 9.51, 19.57], [8.119, 4.319, 21.784], [8.163, 9.567, 23.748], [5.398, 4.327, 21.979], [1.621, 7.832, 23.373], [0.148, 0.829, 21.985], [2.729, 0.823, 19.601], [2.868, 7.838, 21.786], [4.029, 2.66, 20.133], [6.584, 4.809, 18.615], [8.118, 0.818, 21.789], [5.398, 7.83, 21.981], [9.407, 2.594, 20.114], [3.071, 4.173, 16.212], [0.146, 7.831, 21.986], [4.283, 2.577, 22.268], [6.869, 7.822, 23.372], [5.376, 4.263, 14.328], [9.862, 6.198, 16.266], [1.619, 0.832, 23.376], [8.168, 6.066, 23.742], [9.534, 2.576, 22.271], [9.431, 4.363, 18.16], [5.722, 2.575, 23.796], [2.914, 9.583, 23.747], [1.306, 0.887, 17.754], [4.105, 0.834, 18.249], [8.067, 4.181, 19.709], [0.055, 9.688, 18.196], [0.171, 2.595, 18.322], [1.562, 2.581, 19.781], [6.489, 7.575, 18.41], [7.898, 0.785, 19.696], [2.869, 4.33, 21.783], [2.919, 6.082, 23.737], [2.916, 2.585, 23.745], [9.536, 6.076, 22.27], [6.743, 9.677, 19.889], [9.247, 8.022, 18.206], [3.954, 6.09, 20.194], [9.532, 9.578, 22.274], [6.868, 0.822, 23.374], [3.88, 7.683, 18.005], [5.725, 6.075, 23.793], [4.286, 6.078, 22.265], [9.003, 6.13, 20.027], [0.148, 4.326, 21.985], [1.457, 6.118, 19.453], [1.102, 7.955, 17.372], [1.624, 4.329, 23.371], [4.282, 9.579, 22.272], [5.721, 9.575, 23.8], [2.869, 0.836, 21.79], [5.446, 2.615, 18.103], [1.89, 5.33, 12.087], [4.184, 9.362, 15.738], [5.25, 9.524, 18.14], [5.287, 2.171, 14.351], [3.951, 5.944, 16.071], [4.228, 2.647, 16.226], [4.777, 7.943, 11.964], [10.274, 4.936, 13.71], [10.345, 8.047, 15.092], [4.096, 4.47, 18.118], [1.626, 6.669, 14.469], [3.119, 1.014, 14.412], [6.883, 2.475, 19.774], [2.844, 7.714, 16.068], [8.713, 4.407, 15.88], [10.174, 1.397, 13.67], [0.974, 1.061, 15.233], [9.798, 10.06, 16.102], [6.616, 5.902, 16.001]]}, "structure_after_r2SCAN": {"cell_angstrom": [10.5, 10.5, 29.0], "elements": "O O Si O O Si O O O O Si Si O Si O O Si Si Si O Si O O O Si Si O O O O Si Si O O O O Si O O O O O Si O Si Si O Si O O O O Si O O O O O O O O Si O Si Si Si O O Si O O O O O Hf O O O O O O Hf Hf Hf Hf O Hf Hf O O O O O O O Hf O Hf O O O O O O Hf O Hf Hf O O Hf O Hf O O O O O Hf Hf Hf O O Hf O O O Hf O O O Hf Hf O O Hf O O O O Hf Hf O O Dy O O Dy Dy O O Dy O Dy O O O O Lu Dy O Lu O O", "tags": "10011100110111100111001010010100011010000001010000110001011001111111010121122121211112211111222221211221122211222122111111112222111221221211222211111111111111111111", "positions_angstrom": [[8.524, 3.159, 12.146], [4.109, 6.675, 7.327], [1.584, 4.051, 7.85], [7.777, 5.588, 13.643], [6.668, 4.704, 11.035], [2.42, 5.661, 10.53], [2.352, 7.379, 5.574], [8.678, 5.124, 7.467], [4.114, 0.941, 10.418], [8.723, 3.616, 9.564], [1.629, 8.667, 6.294], [8.238, 4.235, 10.988], [3.542, 9.472, 12.713], [2.272, 8.609, 9.37], [6.349, 9.754, 11.814], [1.655, 8.47, 7.92], [7.398, 9.168, 8.383], [3.405, 10.352, 14.046], [9.091, 6.191, 12.837], [5.425, 2.36, 12.226], [3.836, 0.393, 6.152], [2.869, 3.189, 7.382], [1.881, 9.924, 14.654], [0.127, 3.354, 7.686], [1.384, 5.512, 13.586], [7.943, 5.652, 6.103], [7.91, 9.407, 5.283], [8.707, 0.557, 11.774], [6.96, 10.434, 7.463], [9.4, 7.72, 13.092], [5.672, 6.67, 7.746], [6.789, 10.482, 5.842], [5.194, 10.15, 5.602], [1.949, 10.222, 9.612], [7.151, 0.99, 17.399], [5.534, 3.272, 6.508], [6.208, 5.968, 14.205], [0.074, 8.82, 5.806], [6.182, 8.06, 8.442], [6.534, 6.389, 6.415], [7.602, 4.289, 5.231], [2.514, 9.981, 5.9], [3.943, 3.288, 6.152], [3.912, 8.959, 9.427], [9.007, 8.393, 6.009], [7.412, 10.558, 10.966], [3.984, 0.674, 7.757], [2.973, 6.073, 6.321], [8.116, 2.613, 7.134], [3.692, 1.853, 5.398], [1.811, 4.625, 17.354], [1.868, 4.586, 9.432], [9.042, 3.619, 7.981], [3.614, 4.779, 5.498], [7.008, 1.477, 5.198], [4.096, 5.671, 10.602], [8.846, 6.849, 5.456], [2.056, 7.253, 10.21], [5.638, 7.15, 13.319], [8.65, 8.45, 7.607], [5.913, 5.393, 8.715], [3.521, 0.107, 9.233], [7.835, 1.511, 14.102], [8.91, 1.736, 12.857], [5.319, 1.979, 10.719], [5.371, 4.742, 10.079], [9.037, 5.625, 11.313], [4.901, 3.248, 9.774], [7.038, 2.917, 5.968], [7.959, 9.567, 9.798], [1.665, 5.462, 7.072], [6.706, 1.318, 10.186], [0.75, 6.616, 23.49], [7.318, 3.254, 16.072], [3.024, 4.843, 19.33], [8.39, 8.358, 21.481], [5.67, 1.362, 21.676], [10.112, 2.973, 15.962], [8.435, 3.106, 23.436], [4.257, 10.001, 19.848], [0.745, 3.117, 23.495], [8.55, 1.592, 16.041], [3.014, 8.296, 19.393], [10.593, 6.813, 17.876], [5.578, 6.587, 17.42], [0.743, 10.119, 23.496], [7.142, 4.857, 23.063], [8.203, 8.538, 19.424], [9.611, 10.156, 19.798], [2.006, 4.259, 14.411], [9.58, 1.448, 17.956], [1.815, 10.027, 19.214], [8.39, 4.855, 21.478], [8.434, 10.103, 23.442], [5.669, 4.862, 21.673], [1.892, 8.368, 23.067], [0.42, 1.364, 21.679], [2.981, 1.345, 19.293], [3.14, 8.374, 21.48], [4.293, 3.19, 19.826], [6.838, 5.272, 18.28], [8.39, 1.354, 21.483], [5.669, 8.365, 21.675], [9.681, 3.139, 19.812], [3.329, 4.654, 15.9], [0.418, 8.367, 21.68], [4.554, 3.113, 21.962], [7.141, 8.358, 23.066], [5.292, 4.643, 14.178], [9.953, 6.732, 15.996], [1.89, 1.367, 23.07], [8.439, 6.602, 23.436], [9.806, 3.112, 21.965], [9.644, 4.86, 17.847], [5.993, 3.11, 23.49], [3.186, 10.119, 23.441], [1.56, 1.433, 17.42], [4.379, 1.314, 17.985], [8.313, 4.696, 19.415], [0.302, 10.196, 17.872], [0.418, 3.13, 18.014], [1.821, 3.107, 19.468], [6.748, 8.049, 18.159], [8.163, 1.288, 19.403], [3.141, 4.865, 21.477], [3.191, 6.617, 23.431], [3.188, 3.12, 23.439], [9.808, 6.611, 21.964], [7.018, 10.17, 19.657], [9.508, 8.54, 17.92], [4.262, 6.622, 19.847], [9.804, 10.114, 21.968], [7.139, 1.357, 23.068], [4.117, 8.262, 17.69], [5.997, 6.611, 23.487], [4.558, 6.614, 21.959], [9.281, 6.644, 19.718], [0.42, 4.862, 21.679], [1.726, 6.653, 19.164], [1.314, 8.43, 17.026], [1.895, 4.865, 23.065], [4.553, 10.114, 21.966], [5.992, 10.11, 23.494], [3.14, 1.371, 21.484], [5.682, 3.105, 17.825], [1.848, 5.416, 12.011], [4.409, 9.815, 15.239], [5.552, 10.018, 17.967], [5.552, 2.507, 14.29], [4.17, 6.459, 15.83], [4.295, 3.017, 16.028], [4.907, 8.29, 11.731], [10.245, 5.274, 13.624], [10.512, 8.504, 14.782], [4.334, 4.937, 17.808], [1.734, 6.947, 14.281], [3.333, 1.457, 14.028], [7.161, 2.986, 19.471], [3.069, 8.221, 15.744], [8.809, 4.899, 15.654], [10.391, 1.709, 13.43], [1.275, 1.626, 14.953], [10.021, 10.512, 15.855], [6.741, 6.269, 15.754]]}, "notes_on_the_results": {"known_limit": "Where our DFT code holds a lanthanide's 4f shell in the core, it uses pslibrary's PAW files with an added f projector. That projector was set by agreement with VASP, so a repeat in VASP isn't wholly independent. "}, "run_times": ["melt and quench of 2 cells with the learned potential PET-MAD, 64 runs (164 atoms): 1,991 to 6,834 s each on 4 vCPUs (AMD EPYC, Intel Xeon).", "r²SCAN relaxation in our DFT code, 128 runs (164 atoms): 151 to 884 s each on 16 vCPUs (AMD EPYC, Intel Xeon).", "HSE06 single point in our DFT code, 4 runs (164 atoms): 485 to 964 s each on 16 vCPUs (AMD EPYC, Intel Xeon)."]}